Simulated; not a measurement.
{"formula": "HfPdP", "space_group": "P-62m", "property": "relaxed structure and formation energy", "method": {"name": "r²SCAN", "program": "dft", "known_error": "On compounds other than oxides and halides in our tests, it missed measured formation enthalpies by 0.06 eV per atom and volumes by 1.6% on average. Its competing phases and elements may have used any of our builds. Put on one zero, their energies agreed within 0.13 meV per atom in nine of ten, but about one magnetic run in fifty ended in another state."}, "notes": ["A learned potential took the relaxation's first steps, and DFT finished it. No distortion of lower symmetry was looked for, except any that an order of spins or orbitals brings, so the crystal may be unstable against one.", "The values with spin–orbit coupling rest on a further run, with no atom moved. All the others leave it out.", "The hull is built from a list of measured and predicted phases of these elements, in the same method. Most of those were relaxed by a learned potential and then loosely by DFT, which in a few left the potential's cell as it was.", "In our tests the cohesive energies of 22 transition metals missed by 0.4 eV per atom on average, and a compound carries its elements' errors in proportion.", "The states at the Fermi level are averaged over about 0.1 eV.", "A label such as P1 counts that element's sites, in the structure's order.", "The formation energy is relative to hcp Hf, fcc Pd (ferromagnetic in r²SCAN, unlike the real metal; the moments lower that metal by about 10 meV per Pd atom) and black P (measured enthalpies usually start from red P or else from white P, which lies higher)."], "structure": {"cell": {"a": 6.491, "c": 3.875}, "sites": [["Hf", "3f", 0.4003, 0, 0], ["Pd", "3g", 0.7323, 0, 0.5], ["P", "1a", 0, 0, 0], ["P", "2d", "1/3", "2/3", 0.5]], "relaxed_in": "r²SCAN", "before_relaxation": {"source": "a calculated one from the Alexandria database", "space_group": "P-62m", "cell": {"a": 6.527, "c": 3.88}, "sites": [["Hf", "3f", 0.4017, 0, 0], ["Pd", "3g", 0.7336, 0, 0.5], ["P", "1a", 0, 0, 0], ["P", "2d", "1/3", "2/3", 0.5]]}}, "values": {"formation_energy_eV_per_atom": -1.023, "energy_above_hull_meV_per_atom": 92, "cohesive_energy_eV_per_atom": 5.64, "band_gap_eV": 0.0, "states_at_fermi_level_per_eV_per_atom": 0.51, "unenhanced_sommerfeld_coefficient_mJ_per_K2_per_mol_of_atoms": 1.19, "density_g_per_cm3": 11.13, "volume_Å3_per_atom": 15.71, "magnetic_order": "none", "formation_energy_with_spin_orbit_eV_per_atom": -1.018, "band_gap_with_spin_orbit_eV": 0.0, "states_at_fermi_level_with_spin_orbit_per_eV_per_atom": 0.5, "dimensions_of_bonding": 3, "is_polar": false, "nearest_neighbours_Å": {"Pd–P": 2.41, "Hf–P": 2.6}, "neighbours": {"Hf": "5 P (1 at 2.60 and 4 at 2.77 Å), 6 Pd (2 at 2.90 and 4 at 3.00 Å) and 4 Hf at 3.43 Å", "Pd": "4 P (2 at 2.41 and 2 at 2.60 Å), 6 Hf (2 at 2.90 and 4 at 3.00 Å) and 2 Pd at 3.01 Å [PdP₄ tetrahedron, angles 96 to 115°]", "P1": "3 Hf at 2.60 Å and 6 Pd at 2.60 Å [PHf₃Pd₆ tricapped trigonal prism]", "P2": "3 Pd at 2.41 Å and 6 Hf at 2.77 Å [PPd₃Hf₆ tricapped trigonal prism]"}, "lowest_mixture_of_other_formulas": [{"formula": "HfP", "space_group": "P6_3/mmc", "share_of_atoms": 0.533, "formation_energy_eV_per_atom": -1.437, "structure_is_from": "the Materials Project"}, {"formula": "HfPd5P", "space_group": "P4/mmm", "share_of_atoms": 0.467, "formation_energy_eV_per_atom": -0.747, "structure_is_from": "Alexandria"}], "energy_above_that_mixture_meV_per_atom": 92}, "notes_on_the_results": {"notes": ["Through its 5 P, Hf shares edges with 6 Hf and 6 Pd, and corners with 10 Hf (Hf–P–Hf 120 to 138°) and 6 Pd. Through its 4 P, Pd shares edges with 6 Hf and 2 Pd, and corners with 6 Hf and 10 Pd (Pd–P–Pd 96 to 141°).", "Another structure of this formula, one built by analogy with a form of HfNiP, in space group Pnma, lies 14 meV per atom below the crystal. That structure has a formation energy of −1.038 eV per atom and 15.6 Å³ per atom, and is listed with 12 atoms in its primitive cell. On its own mesh of k-points, that structure's gap is zero in r²SCAN.", "No lower state came from starting with parallel or opposed spins."]}, "run_times": {"relaxation_and_ground_state": ["The learned potential PET-MAD, first guess at the structure, which DFT may not use (9 atoms): 12 s on 4 vCPUs (AMD EPYC).", "r²SCAN single point, 9 runs: from 16 s (9 atoms, 96 k-points, spin-polarised) to 34 s (9 atoms, 832 k-points) on 4 vCPUs, summing to 3.4 min.", "r²SCAN single point, 3 runs (18 atoms, spin-polarised, light settings): from 43 s to 47 s (both of those: 180 k-points) on 16 vCPUs (Intel Xeon), summing to 2.3 min.", "r²SCAN relaxation (9 atoms, 360 k-points, 6 steps): 41 s on 4 vCPUs (Intel Xeon).", "r²SCAN single point with band energies (9 atoms, 360 k-points, bands at 144 k-points): 22 s on 4 vCPUs (AMD EPYC).", "r²SCAN single point with density of states (9 atoms, 200 k-points, 1,600-point k-mesh for the density of states): 15 s on 4 vCPUs (AMD EPYC).", "r²SCAN+SOC single point with density of states (9 atoms, 200 k-points, 1,600-point k-mesh for the density of states): 31 s on 16 vCPUs (Intel Xeon).", "Together these used 64 vCPU-minutes."]}}